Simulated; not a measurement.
{"formula": "LaPtI", "space_group": "P-3m1", "property": "one free layer's structure and bands, and the energy to peel it off the crystal", "method": {"name": "r²SCAN+rVV10, with HSE06 for the gap that is marked so", "program": "dft", "known_error": "In our tests its exfoliation energies lay within the wide scatter of measurements for three crystals and 35% under the one measurement for a fourth, the gaps of 11 monolayers were on average a fifth narrower than tunnelling spectra give on a substrate (which itself narrows them), and the ionisation energies of three dichalcogenides were within 0.15 eV of the usual values on a substrate, so that with the narrow gaps their affinities came out 0.4 to 0.6 eV too large, while wide-gap BN's ionisation energy was 1.5 eV too small. Those tests were all without HSE06."}, "notes": ["Here k is in the reciprocal vectors of the layer's cell.", "The layer's other figures leave out spin–orbit coupling.", "The shortest contact between the crystal's layers is I–I.", "The layer was relaxed with about 14 Å of vacuum between its images, keeping its symmetry, and wasn't tested for distortions or unstable vibrations. Its cell is converged to about 0.3% by its stress, with any steps made between relaxations in fixed cells.", "The space group and the ground state are the bulk crystal's, as are the sizes of the errors in the later notes, though their warnings about the method hold for the layer too.", "The remaining notes are on the crystal's structure and ground state.", "In our tests on compounds of Rh, Ir, Pd, Pt or Au with oxygen or a halogen, the gap in r²SCAN+rVV10 was typically 30 to 50% narrower than HSE06's, which may itself be too wide."], "caution": "Some of these results are doubtful; see the notes after them.", "values": {"exfoliation_energy_meV_per_Å2": 13.7, "exfoliation_energy_meV_per_atom": 38, "layer_band_gap_eV": 1.4, "layer_gap_is_direct": null, "layer_least_direct_gap_eV": 1.45, "layer_least_direct_gap_at": "a point 0.7 of the way from Γ to M", "layer_band_gap_hse06_eV": 1.52, "layer_band_gap_with_spin_orbit_eV": 1.32, "layer_ionisation_energy_eV": 5.36, "layer_electron_affinity_eV": 3.96, "layer_magnetic_order": "none", "layer_thickness_between_outermost_nuclei_Å": 8.28, "layer_strain_when_freed_percent": 0.0, "layer_spacing_in_the_crystal_Å": 11.64, "shortest_contact_between_layers_Å": 4.21}, "structure": {"free_layer": {"layer_group_in_its_standard_setting": "p-3m1", "cell": {"a": 4.39, "b": 4.39, "gamma": 120.0}, "columns": ["element", "x", "y", "height_Å"], "atoms": [["La", 0.0, 0.0, -1.983], ["La", 0.0, 0.0, 1.983], ["Pt", 0.3333, 0.6667, -0.45], ["Pt", 0.6667, 0.3333, 0.45], ["I", 0.6667, 0.3333, -4.141], ["I", 0.3333, 0.6667, 4.141]], "relaxed_in": "r²SCAN+rVV10"}, "bulk_crystal": {"cell": {"a": 4.39, "c": 11.638}, "sites": [["La", "2c", 0, 0, 0.1702], ["Pt", "2d", "1/3", "2/3", 0.0387], ["I", "2d", "1/3", "2/3", 0.6447]], "relaxed_in": "r²SCAN+rVV10", "starting_structure": "a calculated one from the Alexandria database"}}, "ground_state": {"method": "r²SCAN+rVV10", "program": "dft", "energy_above_hull_meV_per_atom": 0, "magnetic_order": "none"}, "notes_on_the_results": {"notes": ["The layer's gap comes out indirect, with its valence top at a point near k = (0.13, 0.11) and its conduction bottom at a point 0.7 of the way from Γ to M, but by under 0.1 eV, too little for the method to settle.", "In HSE06, by the DFT code, at the same positions and without spin–orbit coupling, the layer's gap is 1.52 eV, direct or nearly so. The crystal's gap in HSE06 is 1.36 eV.", "In the DFT code's r²SCAN+rVV10, the layer's gap is 1.32 eV with spin–orbit coupling and 1.40 eV without."]}, "run_times": {"this_property": ["r²SCAN+rVV10 single point, 7 runs (6 atoms): from 9 s (108 k-points) to 11 s (36 k-points, cell with vacuum) on 4 vCPUs, summing to 68 s.", "r²SCAN+rVV10 relaxation in a fixed cell (6 atoms, 36 k-points, cell with vacuum, 3 steps): 21 s on 4 vCPUs (Intel Xeon).", "r²SCAN+rVV10 single point with band energies, 6 runs (6 atoms, cell with vacuum): from 12 s (36 k-points, bands at 12 k-points) to 24 s (36 k-points, bands at 52 k-points) on 4 vCPUs, summing to 1.7 min.", "HSE06 single point with band energies, 2 runs (6 atoms, bands at 3 k-points): 20 s (36 k-points, cell with vacuum) and 23 s (72 k-points) on 16 vCPUs (AMD EPYC).", "r²SCAN+rVV10+SOC single point with band energies (6 atoms, 25 k-points, bands at 12 k-points, cell with vacuum): 11 s on 16 vCPUs (AMD EPYC).", "Together these used 27 vCPU-minutes."]}}